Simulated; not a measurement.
{"material": "amorphous Ge₂₈Se₆₂S₁₀", "nominal_atomic_percent": {"Ge": 28.0, "S": 10.0, "Se": 62.0}, "how_its_cells_were_made": "A learned potential (a NEP) cooled 6 melts of about 100 atoms (starting temperature 1200 K) at 0.7 K/ps, under 0.3 GPa, and another, PET-MAD, annealed them. VASP, in r²SCAN+rVV10 without spin, then relaxed each glass's atoms and volume at 0 K. The melts were cooled under a load, which was chosen to bring six trial glasses near their measured densities. So fast a quench leaves more disorder than a real glass has, and the composition may really crystallise or unmix.", "cell": "Number 5 of 6. One cell's values scatter about the glass's.", "atoms_in_the_cell": {"Ge": 28, "S": 10, "Se": 62}, "structure": {"method": "A learned potential's quench, last relaxed in r²SCAN+rVV10 by our DFT code.", "cubic_cell_side_angstrom": 14.514, "positions_angstrom": {"Ge": [[6.97, 9.66, 5.38], [8.59, 3.13, 3.2], [9.23, 5.55, 10.79], [0.2, 10.3, 1.1], [7.45, 7.42, 12.34], [3.16, 0.55, 11.83], [4.02, 7.89, 11.58], [11.68, 14.46, 6.5], [1.69, 6.31, 7.17], [9.97, 9.39, 6.01], [13.73, 10.44, 12.28], [4.99, 13.36, 14.33], [3.78, 4.31, 5.27], [13.44, 13.05, 3.63], [6.73, 3.79, 6.3], [3.26, 3.83, 1.62], [0.87, 8.52, 9.66], [11.16, 4.34, 1.05], [1.52, 3.52, 13.19], [3.6, 0.94, 7.12], [13.84, 14.07, 11.26], [13.13, 8.03, 6.77], [10.39, 0.09, 10.02], [12.11, 2.04, 3.6], [0.76, 13.55, 6.66], [7.92, 14.08, 12.62], [11.17, 12.68, 12.93], [12.11, 4.23, 12.67]], "S": [[11.06, 4.26, 10.67], [0.97, 6.35, 9.25], [11.41, 2.65, 14.12], [0.92, 10.94, 13.62], [2.98, 13.43, 13.33], [6.15, 11.53, 13.76], [6.13, 8.61, 11.01], [4.31, 1.81, 9.04], [10.49, 12.53, 10.79], [2.84, 4.37, 7.28]], "Se": [[5.78, 5.46, 4.89], [6.26, 0.77, 13.8], [13.92, 0.72, 2.87], [1.16, 0.84, 10.58], [4.99, 7.76, 7.72], [2.72, 1.53, 1.26], [10.05, 1.34, 2.62], [0.67, 1.86, 0.14], [13.78, 8.26, 11.41], [11.44, 7.36, 8.31], [13.86, 8.12, 0.81], [3.16, 7.85, 6.17], [9.64, 7.77, 11.47], [7.38, 5.02, 12.16], [4.89, 0.03, 10.24], [2.17, 10.21, 2.47], [6.46, 12.09, 2.88], [2.82, 9.64, 10.32], [11.6, 10.38, 13.32], [8.44, 5.72, 8.52], [2.24, 7.85, 2.74], [9.66, 14.42, 7.76], [3.62, 2.83, 12.32], [6.51, 2.24, 2.43], [7.31, 8.12, 0.08], [14.31, 4.24, 11.71], [9.44, 13.42, 14.32], [8.69, 11.32, 5.44], [2.16, 4.54, 3.64], [9.03, 5.03, 1.86], [11.29, 13.05, 4.64], [8.6, 1.23, 11.09], [12.05, 9.04, 4.9], [12.42, 1.24, 10.26], [3.79, 5.71, 11.16], [11.63, 6.09, 14.06], [13.12, 13.94, 13.49], [2.37, 12.52, 8.1], [8.36, 7.73, 5.42], [2.13, 5.29, 0.16], [0.85, 12.22, 4.71], [13.23, 13.25, 7.78], [1.35, 1.34, 6.49], [12.84, 11.58, 1.89], [8.88, 3.24, 5.59], [14.46, 7.48, 2.99], [12.7, 4.22, 2.87], [5.68, 9.93, 7.39], [5.62, 4.08, 1.23], [6.79, 12.15, 11.75], [14.01, 11.85, 10.4], [5.11, 7.29, 0.36], [4.52, 13.21, 2.18], [10.44, 9.47, 8.33], [14.23, 6.09, 5.87], [4.17, 13.19, 6.73], [12.23, 2.2, 5.97], [0.08, 9.65, 7.7], [3.63, 8.74, 13.79], [4.94, 2.14, 5.44], [5.88, 9.81, 3.23], [6.58, 4.23, 8.63]]}}, "density": {"method": "The volume that VASP's r²SCAN+rVV10 gave after the learned potential's quench.", "known_error": "It was about 4% under the measured density in 32 chalcogenide glasses and films.", "g_per_cm3": 3.94}, "thermal_conductivity": {"method": "Calculated by the harmonic theory of Allen and Feldman, in r²SCAN+rVV10 without spin, by our plane-wave PAW DFT code. That relaxed the cell's atoms again at its volume, to 0.003 eV/Å, and found its force constants by perturbation theory, at 300 eV and Γ. They were interpolated to 4×4×4 wavevectors, with the long-ranged forces of the Born charges. A mode's diffusivity sums its couplings to the others by the heat flux, and we gave that sum's delta function a Gaussian's standard deviation of 0.44 meV, which is four spacings of the lower half of the modes. The modes have Bose–Einstein statistics, and the structure is frozen at every temperature. Anharmonicity, the long free paths of sound waves, any electrons' heat and a film's interfaces are left out.", "known_error": "It usually reads low, and it failed its check on changes. For about 35 chalcogenide glasses and films at room temperature, it gave a median of about 0.75 of the measured value, and 0.6 to 1.15 for eight in ten. Most bulk selenides read about 0.7, as did Ge₂Sb₂Te₅, the best-measured film, while one laboratory's films and two Te-rich glasses mostly read high. It followed the changes among bulk Ge–Ga–Se glasses, but among like tellurides it did worse than assuming none. Other temperatures are unchecked, and many such glasses soften or crystallise below 600 K.", "at_300_k_w_per_m_k": 0.154, "along_x_y_and_z_at_300_k_w_per_m_k": [0.175, 0.106, 0.181], "by_temperature_w_per_m_k": {"100 K": 0.137, "150 K": 0.146, "200 K": 0.15, "250 K": 0.153, "300 K": 0.154, "400 K": 0.155, "500 K": 0.156, "600 K": 0.156}}, "dielectric_response": {"method": "Perturbation theory in r²SCAN+rVV10 by our DFT code, on one shifted k-point, with the ions' part from the harmonic modes at Γ. One soft mode can dominate that part in a cell.", "known_error": "These weren't checked against measurements, and defect levels in a quenched cell's gap can inflate them. In 99 chalcogenide cells the electronic constant was a median 6% above that of a method in VASP, and the static one 9%.", "electronic_dielectric_constant": 5.94, "static_dielectric_constant": 7.99, "mean_born_charges_e": {"Ge": 2.48, "S": -1.41, "Se": -0.89}}, "run_times": ["r²SCAN+rVV10 relaxation, perturbation theory with a field and Allen–Feldman sums in our DFT code (100 atoms): 961 s on 16 vCPUs (AMD EPYC)."]}